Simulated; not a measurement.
{"material": "amorphous B₅₆La₂₆Si₁₈ oxide", "family": "silicate glasses and oxynitrides", "design": {"base": "B", "second": "Si", "second_percent": 18, "third": "La", "third_percent": 26, "fourth": null, "fourth_percent": 0, "nitrogen": 0}, "nominal_atomic_percent": {"B": 21.62, "La": 10.04, "O": 61.39, "Si": 6.95}, "method": "One cell of this glass, which learned potentials quenched from the melt and DFT then relaxed. One cell's values scatter about the glass's. Springs kept the hot anions from pairing. So fast a quench leaves more disorder than a real glass has, and the composition may really crystallise or unmix. VASP then calculated the cells in r²SCAN+rVV10 at one k-point, without spin. A cell counts as relaxed if no force is over 0.15 eV/Å. A learned potential proposes how the ions follow a strain or a field, and directions in which it slides are pinned. That can leave one cell's modulus a fifth too high. The moduli are Voigt's averages, an upper bound. Neighbours are counted within 1.32 times the cation's usual distance to its three nearest anions, and their means are over the cations. The mean bond length averages each kind of bond's median. The formation energy is from the elements' crystals and molecules, whose runs had their own cutoff and k-meshes, with no correction. The electrons' responses are plain r²SCAN's. The spectrum is of independent electrons on a finer mesh, with the empty bands raised by HSE06's shift. Tauc's line is fitted where α is 30,000 to 200,000 per cm, and no gap is given where it ends well below the cells' lowest transitions. The index is at 633 nm, from ε∞ in a finite field, with that spectrum's dispersion.", "check_against_measurements": {"summary": "Against measurements on dense films and bulk glasses of oxides and oxynitrides, this method's mean error, and its root-mean-square error in a change, were: density 1% low and 5% (45 cases); Young's modulus 18% low and 21% (29 cases); index 1% high and 3% (34 cases); dielectric constant κ 3% low and 37% (76 cases); Tauc gap 13% low and 23% (31 cases, and 1 with no value). Over amorphous materials of all sorts, they were 1% high and 2% for 50 bond lengths, and 1% high and 13% for 53 coordination numbers. No formation energy or thermal conductivity was compared.", "properties": {"density": {"bar": "met", "least_change_taken_as_resolved": "12%"}, "Young's modulus": {"bar": "missed, with an error in a change of 21% (23% among films), against a bar of 11% and 64% for predicting no change", "least_change_taken_as_resolved": "26%"}, "refractive index": {"bar": "missed, with an error in a change of 4.1% among films, against a bar of 3.5% and 19% for predicting no change", "least_change_taken_as_resolved": "7%"}, "dielectric constant κ": {"bar": "missed, with an error in a change of 37% (45% among films), against a bar of 15% and 90% for predicting no change", "least_change_taken_as_resolved": "57%"}, "Tauc gap": {"bar": "missed, with an error in a change of 23%, against a bar of 9% and 39% for predicting no change", "least_change_taken_as_resolved": "26%"}, "mean bond length": {"bar": "missed, with an error in a change of 2.7% among films, against a bar of 2% and 22% for predicting no change", "least_change_taken_as_resolved": "4%"}, "mean coordination number": {"bar": "missed, with an error in a change of 13% (15% among films), against a bar of 10% and 69% for predicting no change", "least_change_taken_as_resolved": "17%"}}}, "atoms_in_the_cell": {"B": 21, "La": 11, "O": 62, "Si": 7}, "density_g_per_cm3": 3.807, "youngs_modulus_gpa": 73.918, "mean_coordination": 4.487, "mean_bond_length_angstrom": 1.971, "formation_energy_ev_per_atom": -3.019, "bulk_modulus_gpa": 55.418, "shear_modulus_gpa": 28.926, "failures": [], "structure_from_the_learned_potential": {"cubic_cell_side_angstrom": 10.885, "positions_angstrom": {"B": [[7.23, 10.585, 2.276], [10.096, 9.88, 7.527], [7.777, 5.67, 7.952], [3.875, 4.525, 4.95], [4.328, 0.288, 5.554], [5.936, 6.791, 3.762], [7.922, 0.392, 4.422], [3.082, 3.756, 7.222], [9.006, 9.377, 3.434], [10.813, 5.349, 2.425], [4.552, 1.775, 10.191], [10.254, 1.345, 7.948], [4.726, 8.982, 6.621], [3.843, 7.454, 8.35], [3.003, 10.623, 10.48], [10.337, 7.23, 0.014], [5.717, 7.042, 10.179], [3.211, 8.468, 0.915], [0.578, 9.934, 3.506], [5.181, 0.928, 1.919], [6.692, 3.007, 1.625]], "La": [[1.348, 2.687, 10.161], [7.646, 6.66, 1.449], [0.128, 3.938, 6.101], [10.348, 10.448, 0.223], [7.673, 7.807, 5.876], [3.253, 7.512, 3.946], [8.189, 2.227, 9.784], [0.205, 7.421, 7.712], [8.186, 3.846, 3.92], [4.211, 4.658, 1.332], [6.334, 10.118, 9.58]], "O": [[7.541, 0.734, 3.154], [0.766, 4.323, 2.072], [5.268, 6.824, 2.57], [7.706, 1.356, 5.362], [10.316, 0.274, 7.079], [4.067, 0.438, 9.898], [2.268, 4.914, 10.583], [5.962, 9.116, 7.067], [6.513, 4.326, 1.986], [0.752, 7.233, 10.365], [0.927, 8.753, 4.136], [5.388, 7.413, 4.874], [10.43, 9.422, 8.782], [5.518, 2.248, 1.983], [5.211, 4.305, 5.332], [3.36, 9.288, 10.707], [8.399, 10.028, 4.635], [0.34, 6.617, 5.447], [3.146, 7.09, 0.595], [9.744, 8.924, 6.605], [8.211, 4.697, 8.825], [4.333, 4.017, 7.769], [7.216, 6.326, 3.863], [5.282, 0.9, 6.301], [0.573, 6.529, 2.868], [3.125, 8.825, 2.178], [3.755, 8.082, 7.122], [10.203, 10.114, 3.004], [10.066, 3.709, 10.349], [2.655, 6.903, 8.788], [0.143, 1.808, 1.351], [10.473, 1.199, 9.295], [6.592, 7.985, 10.647], [1.54, 10.857, 3.345], [10.837, 5.229, 8.306], [9.335, 7.995, 3.826], [9.864, 2.548, 7.484], [6.686, 2.944, 7.089], [8.198, 10.861, 10.558], [3.552, 1.051, 4.737], [8.484, 6.797, 7.785], [4.112, 9.812, 5.639], [4.98, 7.472, 9.053], [3.543, 5.085, 3.788], [1.806, 0.242, 10.667], [9.475, 6.263, 10.408], [6.553, 5.526, 7.289], [2.064, 3.176, 7.822], [2.878, 4.223, 5.885], [7.941, 9.413, 2.37], [5.859, 1.862, 9.922], [3.901, 0.577, 2.222], [9.872, 8.119, 0.857], [9.472, 5.283, 2.418], [3.738, 2.678, 10.767], [5.65, 5.82, 10.722], [2.116, 2.44, 3.025], [10.456, 2.851, 3.889], [7.425, 0.568, 7.926], [6.055, 10.766, 1.569], [9.015, 4.783, 5.615], [7.824, 2.531, 1.18]], "Si": [[5.692, 4.195, 6.904], [2.192, 6.453, 10.318], [6.789, 1.359, 6.726], [10.837, 7.407, 4.11], [9.739, 4.946, 9.441], [0.518, 2.753, 2.579], [2.771, 1.0, 3.31]]}}, "structure_relaxed_by_dft": {"cubic_cell_side_angstrom": 10.869, "positions_angstrom": {"B": [[7.223, 10.551, 2.238], [10.078, 9.858, 7.494], [7.77, 5.668, 7.952], [3.869, 4.528, 4.94], [4.333, 0.296, 5.565], [5.9, 6.805, 3.749], [7.887, 0.375, 4.393], [3.076, 3.751, 7.214], [8.985, 9.349, 3.429], [10.799, 5.351, 2.415], [4.55, 1.783, 10.168], [10.223, 1.337, 7.923], [4.734, 8.946, 6.579], [3.848, 7.417, 8.313], [3.018, 10.594, 10.434], [10.341, 7.228, 0.03], [5.732, 7.007, 10.14], [3.194, 8.449, 0.887], [0.568, 9.937, 3.534], [5.158, 0.904, 1.923], [6.666, 3.006, 1.645]], "La": [[1.345, 2.664, 10.131], [7.646, 6.695, 1.454], [0.136, 3.951, 6.091], [10.331, 10.439, 0.233], [7.666, 7.749, 5.858], [3.222, 7.523, 3.915], [8.178, 2.238, 9.781], [0.223, 7.415, 7.716], [8.146, 3.886, 3.92], [4.204, 4.662, 1.328], [6.323, 10.107, 9.57]], "O": [[7.548, 0.721, 3.11], [0.76, 4.323, 2.05], [5.24, 6.857, 2.549], [7.644, 1.342, 5.327], [10.3, 0.27, 7.05], [4.073, 0.445, 9.859], [2.25, 4.89, 10.565], [5.971, 9.078, 7.038], [6.47, 4.318, 2.04], [0.774, 7.237, 10.371], [0.92, 8.748, 4.155], [5.35, 7.412, 4.869], [10.393, 9.393, 8.759], [5.501, 2.225, 1.974], [5.205, 4.28, 5.326], [3.413, 9.267, 10.669], [8.344, 9.986, 4.622], [0.376, 6.606, 5.457], [3.175, 7.064, 0.573], [9.75, 8.893, 6.568], [8.208, 4.688, 8.823], [4.331, 4.003, 7.767], [7.176, 6.321, 3.855], [5.26, 0.894, 6.361], [0.587, 6.521, 2.876], [2.978, 8.817, 2.135], [3.749, 8.054, 7.088], [10.178, 10.104, 3.016], [10.063, 3.704, 10.352], [2.654, 6.877, 8.764], [0.173, 1.787, 1.358], [10.425, 1.181, 9.278], [6.588, 7.974, 10.606], [1.525, 0.001, 3.412], [10.835, 5.225, 8.302], [9.322, 7.964, 3.822], [9.853, 2.553, 7.468], [6.701, 2.945, 7.081], [8.167, 10.851, 10.596], [3.569, 1.077, 4.749], [8.472, 6.803, 7.803], [4.124, 9.797, 5.607], [4.985, 7.413, 9.014], [3.543, 5.09, 3.772], [1.809, 0.205, 10.621], [9.485, 6.261, 10.403], [6.546, 5.52, 7.279], [2.054, 3.152, 7.8], [2.87, 4.252, 5.887], [7.927, 9.37, 2.352], [5.859, 1.88, 9.902], [3.874, 0.564, 2.233], [9.869, 8.114, 0.877], [9.454, 5.303, 2.414], [3.728, 2.673, 10.756], [5.698, 5.786, 10.698], [2.12, 2.459, 3.039], [10.437, 2.879, 3.888], [7.45, 0.569, 7.923], [6.02, 10.717, 1.571], [9.006, 4.838, 5.602], [7.817, 2.573, 1.194]], "Si": [[5.69, 4.184, 6.899], [2.194, 6.431, 10.295], [6.782, 1.353, 6.727], [10.828, 7.393, 4.121], [9.736, 4.941, 9.44], [0.523, 2.759, 2.578], [2.766, 1.013, 3.332]]}}, "run_times": ["melt and quench on the learned potential PET-MAD-S 1.6 (with VASP's single points, to correct its pressure), 6 runs (101 atoms): 3,944 to 6,365 s each on 4 vCPUs (AMD EPYC, Intel Xeon).", "r²SCAN+rVV10 relaxation in VASP, 6 runs (101 atoms): 315 to 1,045 s each on 16 vCPUs (AMD EPYC, Intel Xeon).", "r²SCAN response to a field in VASP, 4 runs (101 atoms): 1,094 to 2,344 s each on 16 vCPUs (AMD EPYC, Intel Xeon).", "r²SCAN+rVV10 force constants in VASP, 4 runs (101 atoms): 788 to 1,355 s each on 16 vCPUs (AMD EPYC, Intel Xeon).", "r²SCAN+rVV10 elastic constants in VASP, 6 runs (101 atoms): 1,079 to 1,410 s each on 16 vCPUs (AMD EPYC, Intel Xeon).", "HSE06 levels in VASP, 4 runs (101 atoms): 135 to 265 s each on 16 vCPUs (AMD EPYC, Intel Xeon).", "r²SCAN optical spectrum in VASP, 4 runs (101 atoms): 467 to 1,040 s each on 16 vCPUs (AMD EPYC, Intel Xeon).", "r²SCAN response to a field in VASP (again, by damped steps, as the Born charges had missed their sum rule) (101 atoms): 2,265 s on 16 vCPUs (AMD EPYC)."]}